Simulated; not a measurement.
{"formula": "In2Sn2Bi3", "space_group": "Cmmm", "property": "relaxed structure and formation energy", "method": {"name": "r²SCAN+rVV10", "program": "dft"}, "notes": ["A learned potential took the relaxation's first steps, and DFT finished it. No distortion of lower symmetry was looked for, except any that an order of spins or orbitals brings, so the crystal may be unstable against one.", "The values with spin–orbit coupling rest on a further run, with no atom moved. All the others leave it out.", "The hull is built from a list of measured and predicted phases of these elements, in the same method. Most of those were relaxed by a learned potential and then loosely by DFT, which in a few left the potential's cell as it was.", "Without spin–orbit coupling, which lowers free atoms of Tl, Pb, Bi and Po, the cohesive energy is too high.", "A label such as Bi1 counts that element's sites, in the structure's order.", "The formation energy is relative to fcc In, grey Sn and rhombohedral Bi.", "Our list of phases has no other structure of this formula, so none was compared."], "caution": "Some of these results are doubtful; see the notes after them.", "values": {"formation_energy_eV_per_atom": 0.077, "energy_above_hull_meV_per_atom": 100, "cohesive_energy_eV_per_atom": 2.76, "band_gap_eV": 0.0, "states_at_fermi_level_per_eV_per_atom": null, "unenhanced_sommerfeld_coefficient_mJ_per_K2_per_mol_of_atoms": null, "density_g_per_cm3": 8.77, "volume_Å3_per_atom": 29.59, "magnetic_order": "none", "formation_energy_with_spin_orbit_eV_per_atom": 0.073, "band_gap_with_spin_orbit_eV": 0.0, "states_at_fermi_level_with_spin_orbit_per_eV_per_atom": null, "dimensions_of_bonding": 3, "is_polar": false, "nearest_neighbours_Å": {"Sn–Bi": 3.14, "Bi–Bi": 3.17, "In–Sn": 3.25}, "neighbours": {"In": "4 Sn at 3.25 Å, 2 In at 3.28 Å and 4 Bi at 3.42 Å", "Sn": "2 Bi at 3.14 Å, 4 In at 3.25 Å and 2 Sn at 3.28 Å", "Bi1": "4 Sn at 3.14 Å and 2 Bi at 3.28 Å", "Bi2": "4 Bi (2 at 3.17 and 2 at 3.28 Å) and 4 In at 3.42 Å"}, "lowest_mixture_of_other_formulas": [{"formula": "InBi", "space_group": "F-43m", "share_of_atoms": 0.571, "formation_energy_eV_per_atom": -0.04, "structure_is_from": "the Materials Project"}, {"formula": "Sn", "share_of_atoms": 0.286}, {"formula": "Bi", "share_of_atoms": 0.143}], "energy_above_that_mixture_meV_per_atom": 100}, "structure": {"cell": {"a": 4.352, "b": 29.036, "c": 3.278}, "sites": [["In", "4i", 0, 0.3612, 0], ["Sn", "4j", 0, 0.0779, 0.5], ["Bi", "2c", 0.5, 0, 0.5], ["Bi", "4j", 0, 0.2103, 0.5]], "relaxed_in": "r²SCAN+rVV10", "before_relaxation": {"source": "a calculated one from the Alexandria database", "space_group": "Cmmm", "cell": {"a": 4.409, "b": 29.064, "c": 3.362}, "sites": [["In", "4i", 0, 0.361, 0], ["Sn", "4j", 0, 0.0784, 0.5], ["Bi", "2c", 0.5, 0, 0.5], ["Bi", "4j", 0, 0.2103, 0.5]]}}, "notes_on_the_results": {"notes": ["In a separate calculation of its elastic constants at 0 K, a strain lowered the structure's energy, so it came out mechanically unstable. These values are for it undistorted.", "The InBi in the mixture lies 13 meV per atom below a measured form, which is in space group P4/nmm (COD 9008957).", "No lower state came from starting with parallel or opposed spins.", "No value is given for the states at the Fermi level or the Sommerfeld coefficient, since the k-mesh may be too coarse for them."], "on_the_method": {"known_error": "On compounds with a large volume per atom in our tests, it missed measured formation enthalpies by 0.06 eV per atom and volumes by 1.7% on average. Its competing phases and elements may have used any of our builds. Put on one zero, their energies agreed within 0.13 meV per atom in nine of ten, but about one magnetic run in fifty ended in another state."}}, "run_times": {"relaxation_and_ground_state": ["The learned potential PET-MAD, first guess at the structure, which DFT may not use (7 atoms): 15 s on 4 vCPUs (AMD EPYC).", "r²SCAN+rVV10 single point, 8 runs (7 atoms): from 9 s (168 k-points, light settings) to 22 s (168 k-points, spin-polarised, light settings) on 4 vCPUs (AMD EPYC), summing to 1.8 min.", "r²SCAN+rVV10 single point, 4 runs (14 atoms, spin-polarised, light settings): from 9 s (80 k-points) to 12 s (110 k-points) on 16 vCPUs (AMD EPYC), summing to 45 s.", "r²SCAN+rVV10 relaxation, 2 runs (7 atoms): 16 s (180 k-points, 10 steps) and 17 s (432 k-points, 6 steps) on 16 vCPUs (AMD EPYC).", "r²SCAN+rVV10 single point with band energies (7 atoms, 216 k-points, bands at 214 k-points): 11 s on 16 vCPUs (AMD EPYC).", "r²SCAN+rVV10 single point with density of states (7 atoms, 98 k-points, 784-point k-mesh for the density of states): 9 s on 16 vCPUs (AMD EPYC).", "r²SCAN+rVV10+SOC single point with density of states (7 atoms, 98 k-points, 784-point k-mesh for the density of states): 24 s on 16 vCPUs (AMD EPYC).", "Together these used 41 vCPU-minutes."]}}